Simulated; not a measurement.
{"formula": "KTl2BS3", "space_group": "P2_1/m", "property": "relaxed structure and formation energy", "method": {"name": "r²SCAN+rVV10", "program": "our DFT code", "known_error": "On compounds with a large volume per atom in our tests, it missed measured formation enthalpies by 0.06 eV per atom and volumes by 1.7% on average. Its competing phases and elements may have used any of our builds. Put on one zero, their energies agreed within 0.13 meV per atom in nine of ten, but about one magnetic run in fifty ended in another state."}, "notes": ["The values with spin–orbit coupling rest on a further run, with no atom moved. All the others leave it out. In our tests on six compounds, our DFT code and VASP differed by 0.01 eV per atom on average in the coupling's effect on the formation energy.", "The hull is built from a list of measured and predicted phases of these elements, in the same method. Most of those were relaxed by a learned potential and then loosely by DFT, which in a few left the potential's cell as it was.", "Without spin–orbit coupling, which lowers free atoms of Tl, Pb, Bi and Po, the cohesive energy is too high.", "A label such as S1 counts that element's sites, in the structure's order.", "Our list of phases has no other structure of this formula, so none was compared.", "The gap in r²SCAN+rVV10 is typically 20 to 30% too narrow, by our tests.", "With spin–orbit coupling a gap in r²SCAN+rVV10 is usually too narrow, so it needn't be nearer the real one than the gap without."], "values": {"formation_energy_eV_per_atom": -0.755, "energy_above_hull_meV_per_atom": 5, "cohesive_energy_eV_per_atom": 3.78, "band_gap_eV": 1.6, "gap_is_direct": true, "least_direct_gap_eV": 1.6, "density_g_per_cm3": 5.33, "volume_Å3_per_atom": 24.72, "magnetic_order": "none", "formation_energy_with_spin_orbit_eV_per_atom": -0.717, "band_gap_with_spin_orbit_eV": 1.35, "least_direct_gap_with_spin_orbit_eV": 1.35, "dimensions_of_bonding": 3, "is_polar": false, "nearest_neighbours_Å": {"B–S": 1.81, "Tl–S": 2.99, "K–B": 3.19}, "neighbours": {"K": "1 B at 3.19 Å, 8 S at 3.22 to 3.74 Å and 6 Tl (2 at 3.85, 2 at 3.87 and 2 at 3.89 Å) [1 more B at 3.67 Å]", "Tl": "7 S at 2.99 to 3.87 Å, 3 Tl (1 at 3.45, 1 at 3.72 and 1 at 3.84 Å) and 3 K (1 at 3.85, 1 at 3.87 and 1 at 3.89 Å)", "B": "3 S (2 at 1.81 and 1 at 1.84 Å) and 1 K at 3.19 Å", "S1": "1 B at 1.84 Å, 4 Tl (2 at 2.99 and 2 at 3.40 Å) and 2 K at 3.31 and 3.46 Å", "S2": "1 B at 1.81 Å, 4 Tl at 3.01 to 3.48 Å and 2 K at 3.22 and 3.30 Å"}, "shortest_distances_of_other_pairs_Å": {"Tl–B": 3.43}, "lowest_mixture_of_other_formulas": [{"formula": "KBS2", "space_group": "R-3c", "share_of_atoms": 0.571, "formation_energy_eV_per_atom": -1.015, "structure_is_from": "the Materials Project"}, {"formula": "Tl2S", "space_group": "P3", "share_of_atoms": 0.429, "formation_energy_eV_per_atom": -0.418, "structure_is_from": "the Materials Project"}], "energy_above_that_mixture_meV_per_atom": 5}, "structure": {"cell": {"a": 5.5, "b": 9.562, "c": 6.628, "beta": 96.9}, "sites": [["K", "2e", 0.2031, 0.25, 0.0495], ["Tl", "4f", 0.257, 0.5494, 0.6594], ["B", "2e", 0.6038, 0.25, 0.7395], ["S", "2e", 0.3298, 0.25, 0.5512], ["S", "4f", 0.2678, 0.5844, 0.1661]], "relaxed_in": "r²SCAN+rVV10", "before_relaxation": {"source": "a calculated one, made by putting other elements into a structure from the Materials Project or the Crystallography Open Database and relaxing it with the learned potential PET-OMat", "space_group": "P2_1/m", "cell": {"a": 5.732, "b": 9.913, "c": 6.78, "beta": 97.91}, "sites": [["K", "2e", 0.1911, 0.25, 0.0362], ["Tl", "4f", 0.2686, 0.5445, 0.6524], ["B", "2e", 0.5995, 0.25, 0.7355], ["S", "2e", 0.3413, 0.25, 0.5408], ["S", "4f", 0.2781, 0.5897, 0.1677]]}}, "notes_on_the_results": {"notes": ["DFT reaches this structure both by itself and after a learned potential has taken the relaxation's first steps. No distortion of lower symmetry was looked for, except any that an order of spins or orbitals brings, so the crystal may be unstable against one.", "Through its 7 S, Tl shares faces with 2 Tl, edges with 5 Tl and 2 B, and corners with 9 Tl and 3 B. Through its 3 S, B shares edges with 4 Tl, and corners with 6 Tl. That count leaves out K.", "The formation energy is relative to bcc K, hcp Tl, α-rhombohedral B and orthorhombic S₈.", "No moments survive from a start with parallel spins.", "The band gap is direct, at the zone-boundary point k = (0, 0, 0.5). Here k is in the reciprocal axes of the conventional cell."]}, "run_times": {"relaxation_and_ground_state": ["The learned potential PET-MAD, first guess at the structure, which DFT may not use (14 atoms): 12 s on 4 vCPUs (Intel Xeon).", "Our DFT code, r²SCAN+rVV10 single point, 4 runs (14 atoms): from 4 s (18 k-points) to 27 s (36 k-points, spin-polarised) on 4 vCPUs (Intel Xeon), summing to 63 s.", "Our DFT code, r²SCAN+rVV10 relaxation, 2 runs (14 atoms): 10 s (18 k-points, 6 steps) and 45 s (36 k-points, 7 steps) on 4 vCPUs.", "Our DFT code, r²SCAN+rVV10 single point with band energies, 2 runs (14 atoms, 36 k-points): 16 s (bands at 32 k-points) and 17 s (bands at 95 k-points) on 4 vCPUs (Intel Xeon 6975P-C).", "Our DFT code, r²SCAN+rVV10+SOC single point with band energies (14 atoms, 18 k-points, bands at 13 k-points): 3 s on one H100 GPU.", "Our DFT code, r²SCAN+rVV10+SOC single point with band energies (14 atoms, 18 k-points, with a search for the band edges over many further k-points): 16 s on 16 vCPUs (AMD EPYC).", "Together these used 15 vCPU-minutes and 3 s of an H100."]}}